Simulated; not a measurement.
{"formula": "C9H7ClN2O2", "space_group": "P-1", "property": "spin–orbit splittings at the band edges", "method": {"name": "r²SCAN with spin–orbit coupling", "program": "dft", "known_error": "In our tests on 11 semiconductors with no atom heavier than tellurium, r²SCAN's split-off energies were typically 5% under the measured ones (in Carrier and Wei, arXiv:cond-mat/0403409), while its gaps are usually too narrow, and its spin splittings have had only one test against measurement (Sakano et al., arXiv:1205.3005)."}, "notes": ["The bands, and so the gap, were made self-consistent with spin–orbit coupling, with no atom moved.", "The crystal has an inversion, which with time reversal keeps every level twofold, so no band's spins are split.", "Coordinates of k are in the reciprocal axes of the conventional cell."], "caution": "The crystal's structure or ground state is in some doubt; see the notes after the results.", "values": {"r²SCAN_gap_without_the_coupling_eV": 1.66, "r²SCAN_gap_with_the_coupling_eV": 1.66, "valence_top_at": "zone-boundary point k = (0, 0, 0.5)", "conduction_bottom_at": "zone-boundary point k = (0.5, −0.5, 0.5)", "valence_spin_splitting_meV": 0, "valence_spin_splitting_coefficient_α_eV_Å": 0, "conduction_spin_splitting_meV": 0, "conduction_spin_splitting_coefficient_α_eV_Å": 0}, "structure": {"cell": {"a": 5.966, "b": 8.255, "c": 10.131, "alpha": 114.44, "beta": 95.24, "gamma": 97.87}, "sites": [["C", "2i", 0.0032, 0.3349, 0.2928], ["C", "2i", 0.0334, 0.7433, 0.6069], ["C", "2i", 0.1868, 0.7, 0.8165], ["C", "2i", 0.2291, 0.3006, 0.9231], ["C", "2i", 0.2346, 0.4021, 0.0499], ["C", "2i", 0.2404, 0.5258, 0.2033], ["C", "2i", 0.2425, 0.8536, 0.6195], ["C", "2i", 0.3904, 0.8089, 0.8287], ["C", "2i", 0.4168, 0.8874, 0.7307], ["H", "2i", 0.114, 0.6122, 0.2096], ["H", "2i", 0.1707, 0.6414, 0.8938], ["H", "2i", 0.2245, 0.2144, 0.8099], ["H", "2i", 0.2597, 0.9117, 0.5421], ["H", "2i", 0.334, 0.458, 0.3784], ["H", "2i", 0.4088, 0.6149, 0.2476], ["H", "2i", 0.4685, 0.1667, 0.086], ["O", "2i", 0.0988, 0.2163, 0.5953], ["O", "2i", 0.333, 0.3754, 0.5232], ["N", "2i", 0.141, 0.2839, 0.5098], ["N", "2i", 0.2032, 0.437, 0.2989], ["Cl", "2i", 0.3263, 0.9697, 0.2466]], "relaxed_in": "r²SCAN+rVV10", "starting_structure": "a measured one from the Crystallography Open Database"}, "ground_state": {"method": "r²SCAN+rVV10", "program": "dft", "energy_above_hull_meV_per_atom": 522, "magnetic_order": "none"}, "notes_on_the_results": {"notes": ["Without the coupling, neither edge is a threefold level that lies clear of the other bands, so no split-off energy is given.", "The remaining notes are on the crystal's structure and ground state.", "Its volume ends 7% smaller than in the measured structure from which it began. The calculation leaves out thermal and zero-point expansion.", "In our tests on crystals of molecules, so narrow a gap in r²SCAN+rVV10 was typically 25 to 40% narrower than HSE06's, which may itself be too narrow."]}, "run_times": {"this_property": ["r²SCAN single point, 2 runs (42 atoms): 11 s (24 k-points) and 20 s (96 k-points) on 16 vCPUs (AMD EPYC).", "r²SCAN single point with band energies, 3 runs (42 atoms, 24 k-points): from 8 s (bands at 36 k-points) to 23 s (bands at 116 k-points) on 16 vCPUs (AMD EPYC), summing to 41 s.", "r²SCAN+SOC single point with band energies (42 atoms, 24 k-points, with a search for the band edges over many further k-points): 16 s on 16 vCPUs (AMD EPYC).", "Together these used 23 vCPU-minutes."]}}